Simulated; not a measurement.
{"formula": "KHgMnCl5", "space_group": "C2/c", "property": "refractive index and optical absorption", "method": {"name": "r²SCAN+U+rVV10 by independent particles, moved to HSE06's gap, without excitons, local fields, phonons or spin–orbit coupling", "program": "dft", "known_error": "We have no test on magnets, and in our tests on 54 other crystals with direct gaps over 1.2 eV, it missed the refractive index measured below the gap by 3% on average."}, "notes": ["In a magnet one shift for all transitions is crude, and those within an ion's own shell, which colour many such crystals, are missing. If p, d or f levels of Hg form a band edge, spin–orbit coupling mixes them, which can brighten a weak or forbidden transition, though not one that parity forbids, and can shrink the spread between polarisations.", "The onsets share the error of HSE06's gap. We have no test on such magnets, and in our tests on 44 magnetic insulators of 3d metals HSE06 missed the measured gap by 0.7 eV on average.", "The remaining notes are on the crystal's structure and ground state.", "In our tests on five chlorides and bromides, the gap in r²SCAN with a U was up to 1.5 eV too narrow.", "r²SCAN+U+rVV10 can choose the wrong magnetic order, or give one to a crystal that really has none."], "structure": {"cell": {"a": 8.718, "b": 11.974, "c": 9.06, "beta": 111.17}, "sites": [["K", "4e", 0, 0.3537, 0.25], ["Hg", "4a", 0, 0, 0], ["Mn", "4e", 0, 0.6825, 0.25], ["Cl", "4e", 0, 0.0899, 0.25], ["Cl", "8f", 0.1303, 0.2053, 0.6169], ["Cl", "8f", 0.1769, 0.4327, 0.9544]], "relaxed_in": "r²SCAN+U+rVV10 (U = 1.7 eV on Mn)", "starting_structure": "a calculated one from the Alexandria database"}, "values": {"refractive_index_at_long_wavelengths": 1.8, "electronic_permittivity": 3.25, "refractive_index_at_589_nm": 1.86, "refractive_index_at_589_nm_by_polarisation": {"perpendicular to the bc plane": 1.82, "along b": 1.85, "along c": 1.9}, "birefringence_at_long_wavelengths": 0.07, "birefringence_at_589_nm": 0.08, "abbe_number": 20, "onset_of_direct_absorption_at_1_per_μm_eV": 3.39, "onset_above_band_gap_eV": 0.28, "onset_of_direct_absorption_at_10_per_μm_eV": 3.9, "direct_absorption_at_589_nm_per_μm": 0, "efficiency_of_an_ideal_solar_cell_0.5_μm_thick_by_direct_absorption_percent": 1.6}, "ground_state": {"method": "r²SCAN+U+rVV10", "program": "dft", "energy_above_hull_meV_per_atom": 59, "magnetic_order": "antiferromagnetic"}, "notes_on_the_results": {"notes": ["Every transition is moved up by 0.79 eV, which makes the least direct gap 3.11 eV, as in HSE06. That is also its band gap.", "The transition across r²SCAN+U+rVV10's least direct gap is forbidden or nearly so: its Kane energy 2|p|²/m is under 0.01 eV. The first transition at that point whose mean Kane energy is 1 eV or more lies 2.72 eV higher.", "Some polarisation reaches 1 per μm at 3.36 eV, and at 3.53 eV all of them do, a spread of 0.16 eV. The first polarisation lies nearly perpendicular to the bc plane and the last along b, 90° apart.", "Up to 10 eV, the mean ε₂, smoothed by 0.1 eV, has peaks of 1.0 at 3.9 eV, 1.5 at 4.8 eV, 2.3 at 7.0 eV and 3.4 at 9.0 eV.", "Sunlight (AM1.5G) offers 1.3 mA/cm² above the band gap of 3.11 eV, of which a film 500 nm thick on a mirror, with no reflection at its front, absorbs 0.6. With only the radiative loss of a perfect absorber with that gap, a film's efficiency would be 1.6%."]}, "run_times": {"this_property": ["HSE06 single point with band energies (32 atoms, 8 k-points, bands at 4 k-points, spin-polarised): 77 s on 32 vCPUs (Intel Xeon).", "r²SCAN+U+rVV10 single point with independent-particle optics (32 atoms, 48 k-points, 24-point k-mesh for the optics, 335 bands, k·p interpolation between the k-points, spin-polarised): 5.5 min on 16 vCPUs (Intel Xeon).", "r²SCAN+U+rVV10 single point with independent-particle optics (32 atoms, 48 k-points, 1 k-point for the optics, 78 empty bands, spin-polarised): 1.8 min on 16 vCPUs (Intel Xeon).", "Together these used 2.6 vCPU-hours."]}}